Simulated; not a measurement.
{"formula": "TmAs", "space_group": "Fm-3m", "property": "plasma frequency and Fermi velocity", "method": {"name": "r²SCAN", "program": "Our DFT code and BoltzTraP2 26.3.1", "known_error": "In our tests on 28 metals, its plasma frequencies missed the measured ones by 13% in the median and were mostly too high, most of all in the magnets Fe and FeSn, at 1.7 and 2.6 times the measured."}, "notes": ["BoltzTraP2 interpolated the bands from 145 irreducible k-points. The sums over the Fermi surface are at 300 K, without spin–orbit coupling. The plasma frequency is Drude's, unscreened. All electrons are taken to have one mean free path λ, which isn't calculated. Correlations that make electrons heavier are left out.", "The remaining notes are on the crystal's structure and ground state.", "Tm is calculated as trivalent, with its 4f electrons held in the core, so their moment and levels are left out. Its PAW file is pslibrary's, regenerated with an added f projector that was set by agreement with VASP."], "values": {"plasma_frequency_eV": 2.02, "rms_fermi_velocity_1e5_m_per_s": 6.76, "resistivity_times_mean_free_path_1e-16_ohm_m2": 83.1}, "structure": {"cell": {"a": 5.719}, "sites": [["Tm", "4a", 0, 0, 0], ["As", "4b", 0.5, 0.5, 0.5]], "relaxed_in": "r²SCAN", "starting_structure": "a measured one from the Crystallography Open Database"}, "ground_state": {"method": "r²SCAN", "program": "our DFT code", "energy_above_hull_meV_per_atom": 0, "magnetic_order_without_4f_moments": "none"}, "notes_on_the_results": {"notes": ["On their own k-mesh, these sums have 0.080 states per eV and atom at the Fermi level."]}, "run_times": {"this_property": ["Our DFT code, r²SCAN single point with band energies, 3 runs (2 atoms, 1,024 k-points): from 6 s (bands at 72 k-points) to 7 s (bands at 320 k-points) on 4 vCPUs (AMD EPYC), summing to 19 s.", "BoltzTraP2, band interpolation and Boltzmann transport, 2 runs (2 atoms, 4 bands): 7 s (72 irreducible k-points) and 8 s (145 irreducible k-points) on 4 vCPUs (AMD EPYC).", "Together these used 2.3 vCPU-minutes."]}}